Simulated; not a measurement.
{"formula": "Th3N4", "space_group": "R-3m", "property": "refractive index and optical absorption", "method": {"name": "r²SCAN by independent particles, moved to HSE06's gap, without excitons, local fields, phonons or spin–orbit coupling", "program": "dft", "known_error": "In our tests on 54 crystals with direct gaps over 1.2 eV, it missed the refractive index measured below the gap by 3% on average, while Abbe numbers were about a quarter too high, and absorption near the edge was often only half the measured."}, "notes": ["The onsets share the error of HSE06's gap. In our tests on 150 semiconductors to which it gave 1 to 4 eV, HSE06 missed the measured gap by 0.3 eV on average, and was up to about 1 eV too narrow in ionic ones.", "Coordinates of k are in the reciprocal axes of the conventional cell.", "The remaining notes are on the crystal's structure and ground state.", "The gap in r²SCAN is typically 20 to 30% too narrow, by our tests."], "caution": "Some of these results are doubtful; see the notes after them.", "structure": {"cell": {"a": 3.874, "c": 27.468}, "sites": [["Th", "3a", 0, 0, 0], ["Th", "6c", 0, 0, 0.2219], ["N", "6c", 0, 0, 0.1325], ["N", "6c", 0, 0, 0.377]], "relaxed_in": "r²SCAN", "starting_structure": "a measured one from the Crystallography Open Database"}, "values": {"refractive_index_at_long_wavelengths": 2.72, "electronic_permittivity": 7.37, "refractive_index_at_589_nm": 2.89, "refractive_index_at_589_nm_by_polarisation": {"across c": 2.92, "along c": 2.82}, "birefringence_at_long_wavelengths": 0.083, "birefringence_at_589_nm": 0.091, "abbe_number": null, "onset_of_direct_absorption_at_1_per_μm_eV": 3.13, "onset_above_band_gap_eV": 0.74, "onset_of_direct_absorption_at_10_per_μm_eV": 3.28, "direct_absorption_at_589_nm_per_μm": 0, "efficiency_of_an_ideal_solar_cell_0.5_μm_thick_by_direct_absorption_percent": 3.1}, "ground_state": {"method": "r²SCAN", "program": "dft", "energy_above_hull_meV_per_atom": 0, "magnetic_order": "none"}, "notes_on_the_results": {"notes": ["Every transition is moved up by 0.66 eV, which makes the least direct gap 2.86 eV, as in HSE06. The band gap in HSE06 is 2.39 eV, and without phonons nothing is absorbed between the two.", "The transition across r²SCAN's least direct gap, at a point near k = (0.29, 0.35, 1), is weak: its Kane energy 2|p|²/m is 0.04 eV, as a mean over polarisations (0.00 across c and 0.10 along c). The first transition at that point whose mean Kane energy is 1 eV or more lies 2.81 eV higher.", "The polarisations' onsets lie close together: their spread, from where one reaches 1 per μm to where all do, is 0.05 eV.", "Up to 10 eV, the mean ε₂, smoothed, has peaks of 12 at 5.7 eV and 6.4 at 8.6 eV.", "The mean index rises by 0.1547 from 656 to 486 nm, for an Abbe number of 12.2, which doesn't count, since with phonons the crystal would absorb some of that light across its indirect gap.", "Sunlight (AM1.5G) offers 7.6 mA/cm² above the band gap of 2.39 eV, of which a film 500 nm thick on a mirror, with no reflection at its front, absorbs 1.6 by direct transitions. With only the radiative loss of a perfect absorber with that gap, a film's efficiency would be 3.1%. With so indirect a gap a real film also absorbs with a phonon's help, as silicon does, and could be far more efficient.", "Spin–orbit coupling, which is left out, narrows the least direct gap by 0.10 eV, and may move the onsets by as much."]}, "run_times": {"this_property": ["HSE06 single point with band energies (7 atoms, 100 k-points, bands at 3 k-points): 11 s on 16 vCPUs (AMD EPYC).", "r²SCAN single point with independent-particle optics, 2 runs (7 atoms, 147 k-points): 6 s (1 k-point for the optics, 48 empty bands) and 3.7 min (61 empty bands) on 4 vCPUs (AMD EPYC).", "Together these used 18 vCPU-minutes."]}}